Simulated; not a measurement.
{"formula": "NaSnP", "space_group": "P6_3mc", "property": "second-order optical susceptibility", "method": {"name": "r²SCAN perturbation theory to third order, for the electrons at low frequency with the ions held, on the structure from r²SCAN+rVV10", "program": "The DFT code, with our own scripts for the figures over directions", "known_error": "In our tests on CdTe, ZnGeP₂, GaAs and ZnO, whose gaps in r²SCAN are under 1.5 eV, the largest entries were 1.2, 1.2, 1.35 and 3.2 times those measured with infrared light (ZnO's by Zu et al., arXiv:2304.14532), and a smaller entry was far rougher."}, "notes": ["The response has local fields but no excitons, and keeps r²SCAN's own gap, which is about 1.0 eV on its k-mesh, though a mesh can miss the band edges.", "d is half of χ⁽²⁾, in Voigt's notation with x along a and z along c. Symmetry, and Kleinman's at low frequency, gives the entries that aren't listed, and all change sign in the inverted crystal.", "A powder's d is Kurtz and Perry's root mean square over orientations, which ignores phase matching. The largest d is a size, without its sign.", "The values leave out spin–orbit coupling."], "caution": "The crystal's structure or ground state is in some doubt; see the notes after the results.", "structure": {"cell": {"a": 3.887, "c": 11.529}, "sites": [["Na", "2b", "1/3", "2/3", 0], ["Sn", "2a", 0, 0, 0.2215], ["P", "2b", "1/3", "2/3", 0.3353]], "relaxed_in": "r²SCAN+rVV10", "starting_structure": "a calculated one from the Materials Project"}, "values": {"powder_d_pm_per_V": 14.2, "largest_d_with_pump_and_harmonic_polarised_alike_pm_per_V": 29.6, "light_polarised_for_that_d": "along c", "d_pm_per_V": {"d33": -29.6, "d31": 11.4}, "refractive_indices_for_light_polarised": {"across c": 3.189, "along c": 2.581}, "miller_ratio_pm_per_V": 0.028}, "ground_state": {"method": "r²SCAN+rVV10", "program": "dft", "energy_above_hull_meV_per_atom": 0, "magnetic_order": "none"}, "notes_on_the_results": {"notes": ["Miller's ratio is the powder's d over the cube of the mean linear susceptibility. The run bounds its own numerical error at 0.02 pm/V in an entry of d.", "The remaining notes are on the crystal's structure and ground state.", "At its size, the gap in r²SCAN+rVV10 is typically 20 to 40% too narrow, by our tests, and can be under half the real one."]}, "run_times": {"this_property": ["r²SCAN DFPT Raman tensors and χ⁽²⁾ with their ground state (6 atoms, 72 k-points, 484-point k-mesh for the density and further k-points of its own for the field's response): 3.5 min on 16 vCPUs (Intel Xeon)."]}}